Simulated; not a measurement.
{"formula": "Na2Cr2SbS6", "space_group": "C2/m", "property": "Mössbauer parameters", "of": {"nucleus": "121Sb"}, "method": {"name": "r²SCAN", "program": "dft", "known_error": "In our tests its isomer shifts missed 16 measured ones by 0.5 mm/s on average, and its quadrupole couplings missed 83 measured ones of various elements, three of them Sb's, by 10% in the median."}, "notes": ["The parameters are for atoms at rest. Velocities are for the γ ray of 37.13 keV. The coupling is eQVzz, for the ground level's tabulated quadrupole moment Q of −543 mb (Stone, IAEA, INDC(NDS)-0833, 2021).", "The hyperfine field rests on the calculated magnetic order, leaves out its orbital and dipolar parts, and isn't given as a value. At Sb in Pd₂MnSb it was 15% too large (Phys. Rev. C 13, OSTI 7362589).", "The isomer shift is against InSb, from the density at the nucleus by a straight line that is fitted to the measured shifts of 16 sites. In our tests that line put InSb itself at +0.47 mm/s, and not at zero. How well it ranks similar crystals hasn't been tested.", "Spin–orbit coupling is left out, which can move the gradients at and beside Sb. In our tests it moved some heavy elements' by next to nothing, and Bi's in Bi₂Se₃ by over half.", "The gradients are those of the magnetic state, whose order, uneven filling of the orbitals or slight distortion can give a site a gradient or an asymmetry that the structure's symmetry forbids.", "The remaining notes are on the crystal's structure and ground state.", "r²SCAN can choose the wrong magnetic order, or give one to a crystal that really has none."], "caution": "The crystal's structure or ground state is in some doubt; see the notes after the results.", "values": {"sites": {"Sb": {"isomer_shift_mm_per_s": -4.29, "quadrupole_coupling_mm_per_s": 1.81, "Vzz_1e21_V_per_m2": -4.13, "asymmetry": 0.39, "Vzz_axis": "towards a neighbouring S", "contact_hyperfine_field_T": null}}}, "structure": {"cell": {"a": 6.246, "b": 10.944, "c": 6.932, "beta": 106.94}, "sites": [["Na", "4g", 0, 0.1617, 0], ["Cr", "4h", 0, 0.3327, 0.5], ["Sb", "2c", 0, 0, 0.5], ["S", "4i", 0.2893, 0, 0.2963], ["S", "8j", 0.2405, 0.1783, 0.7011]], "relaxed_in": "r²SCAN", "starting_structure": "a calculated one from the Alexandria database"}, "ground_state": {"method": "r²SCAN", "program": "dft", "energy_above_hull_meV_per_atom": 1, "magnetic_order": "ferromagnetic", "kind_of_order_is_decided_in_this_method": false}, "notes_on_the_results": {"notes": ["At Sb the calculation gives a contact hyperfine field of −388.1 T, counted as positive along the crystal's net spin moment.", "By Löwdin's projections, Sb's valence shell holds 1.71 s and 2.33 p electrons, of which the p orbital along the axis of Vzz holds 0.80 electrons, and the two across it 0.77 each on average. These counts move charge from anions to cations, so they compare only between sites with like neighbours, and to about 0.03 electron. In our tests an imbalance of under 0.2 electron followed the gradient poorly. In a few test crystals an s electron was worth about −19 mm/s of shift, and a p electron +1.", "The remaining notes are on the crystal's structure and ground state.", "The magnetic order is undecided, since the lowest states are too close to rank with confidence.", "Without a U, the gap in r²SCAN of a compound with moments on an open d shell can be several times too narrow."]}, "run_times": {"this_property": ["r²SCAN single point with electric field gradients (11 atoms, 192 k-points, spin-polarised): 11 s on 16 vCPUs (AMD EPYC).", "r²SCAN single point (11 atoms, 192 k-points, spin-polarised): 16 s on 16 vCPUs (AMD EPYC).", "Together these used 7.2 vCPU-minutes."]}}